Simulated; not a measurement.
{"series": "Wet etching by NH₃, with 3 further water molecules: M(OH)₂(H₂O)–OM(OH)₂(H₂O)", "what_changes": "the element M", "about": "These values are gathered from the members' own records, and the series may have further members that aren't given here. A pair of members is compared in the methods that have both. The methods disagree on it if two put it in opposite orders, each by more than any stated margin, and it's otherwise too close to tell if one is within that margin. Signs are counted likewise. A percentage is null where the mean size is within the margin. Agreement between methods doesn't show that they're right.", "quantities": [{"quantity": "the free-energy barrier at 25 °C, in kJ/mol, as the largest rise from the separate reactants, their complex or an intermediate", "methods_and_checks": ["Each cluster is a free molecule, whose name gives the bond that breaks after a dash, or as atoms 1 and 2 of its SMILES, and one step's rate isn't a film's etch rate. The functionals' values are def2-TZVPD single points by PySCF 2.15.1, in SMD water unless another continuum is named, on B3LYP-D4's structures, which a learned potential proposed, and with B3LYP-D4's vibrations. Any CCSD(T) is Psi4 1.11's DLPNO, with MP2's correction to the basis limit and ωB97M-V's solvation. The separate reactants are the cluster alone, and the etchant with its waters, each at 1 mol/L but for water, which is pure. Every method's barrier is along the path whose top is the lowest found by ωB97M-V, though it may start from a minimum beside that path, and every method's highest free energy is on that same path, which needn't be the lowest by the other methods. These calculations missed their check against measurements. ωB97M-V's barriers are 13 kJ/mol (17%) off on average for molecules in water, and order 49 of 53 clearly different pairs rightly, but its differences are about as far off as the measured ones are large. Against films' etch rates it's 27 kJ/mol (30%) off for Si, Ge and their compounds, and 44 (54%) too low for metals' oxides. It orders only 24 of 35 clear pairs of films rightly, and wrongly makes nitride faster than silica in dilute HF, and Ge slower than Si in H₂O₂.", "A metal starts with at most four neighbours here, fewer than it has in many solids, and so may react far more easily than its film. Its levels include its uptake of water, which is taken to be fast, so they aren't like for like with a nonmetal's. It can take up only the case's own few waters, which it shares with any second metal, so it may still have too few."], "members": [{"member": "Al(OH)₂(H₂O)–OAl(OH)₂(H₂O)", "note": "Binding first. The cluster's form has OH(Al) and OH(Al)(Al) in place of the named form's O(Al)(Al) and OH₂(Al), since none was found that is clearly lower by ωB97M-V.", "ωB97M-V": 49.9, "PBE0-D3(BJ)": 53.5, "r²SCAN-D4": 50.2, "LC-ωPBE-D3(BJ)": 51.6, "ωB97M-V in C-PCM": 53.0}, {"member": "Ga(OH)₂(H₂O)–OGa(OH)₂(H₂O)", "note": "Binding first. The cluster's form has OH(Ga) and OH(Ga)(Ga) in place of the named form's O(Ga)(Ga) and OH₂(Ga), since none was found that is clearly lower by ωB97M-V.", "ωB97M-V": 38.3, "PBE0-D3(BJ)": 42.4, "r²SCAN-D4": 39.8, "LC-ωPBE-D3(BJ)": 40.5, "ωB97M-V in C-PCM": 40.2}, {"member": "In(OH)₂(H₂O)–OIn(OH)₂(H₂O)", "note": "Binding first. The cluster's form has OH(In) and OH(In)(In) in place of the named form's O(In)(In) and OH₂(In), since none was found that is clearly lower by ωB97M-V.", "ωB97M-V": 43.6, "PBE0-D3(BJ)": 36.6, "r²SCAN-D4": 40.2, "LC-ωPBE-D3(BJ)": 40.9, "ωB97M-V in C-PCM": 47.8}], "agreement": {"margin": 4.0, "all methods": {"on_each_member's_sign": {"agree": 3, "disagree": 0}, "on_each_pair's_order": {"agree": 2, "disagree": 1}}, "PBE0-D3(BJ) against ωB97M-V": {"on_each_member's_sign": {"agree": 3, "disagree": 0}, "on_each_pair's_order": {"agree": 2, "disagree": 1}, "mean_difference": 0.233, "mean_absolute_difference_as_percent_of_the_mean_size": 11.2, "mean_absolute_difference_in_changes_between_members_as_percent_of_their_mean_size": 95.7}, "r²SCAN-D4 against ωB97M-V": {"on_each_member's_sign": {"agree": 3, "disagree": 0}, "on_each_pair's_order": {"agree": 2, "disagree": 0, "too_close_to_tell": 1}, "mean_difference": -0.533, "mean_absolute_difference_as_percent_of_the_mean_size": 3.9, "mean_absolute_difference_in_changes_between_members_as_percent_of_their_mean_size": 42.2}, "LC-ωPBE-D3(BJ) against ωB97M-V": {"on_each_member's_sign": {"agree": 3, "disagree": 0}, "on_each_pair's_order": {"agree": 2, "disagree": 0, "too_close_to_tell": 1}, "mean_difference": 0.4, "mean_absolute_difference_as_percent_of_the_mean_size": 5.0, "mean_absolute_difference_in_changes_between_members_as_percent_of_their_mean_size": 42.2}, "ωB97M-V in C-PCM against ωB97M-V": {"on_each_member's_sign": {"agree": 3, "disagree": 0}, "on_each_pair's_order": {"agree": 3, "disagree": 0}, "mean_difference": 3.07, "mean_absolute_difference_as_percent_of_the_mean_size": 7.0, "mean_absolute_difference_in_changes_between_members_as_percent_of_their_mean_size": 19.8}}}, {"quantity": "the path's highest free energy above the separate reactants at 25 °C, in kJ/mol", "methods_and_checks": ["Each cluster is a free molecule, whose name gives the bond that breaks after a dash, or as atoms 1 and 2 of its SMILES, and one step's rate isn't a film's etch rate. The functionals' values are def2-TZVPD single points by PySCF 2.15.1, in SMD water unless another continuum is named, on B3LYP-D4's structures, which a learned potential proposed, and with B3LYP-D4's vibrations. Any CCSD(T) is Psi4 1.11's DLPNO, with MP2's correction to the basis limit and ωB97M-V's solvation. The separate reactants are the cluster alone, and the etchant with its waters, each at 1 mol/L but for water, which is pure. Every method's barrier is along the path whose top is the lowest found by ωB97M-V, though it may start from a minimum beside that path, and every method's highest free energy is on that same path, which needn't be the lowest by the other methods. These calculations missed their check against measurements. ωB97M-V's barriers are 13 kJ/mol (17%) off on average for molecules in water, and order 49 of 53 clearly different pairs rightly, but its differences are about as far off as the measured ones are large. Against films' etch rates it's 27 kJ/mol (30%) off for Si, Ge and their compounds, and 44 (54%) too low for metals' oxides. It orders only 24 of 35 clear pairs of films rightly, and wrongly makes nitride faster than silica in dilute HF, and Ge slower than Si in H₂O₂.", "A metal starts with at most four neighbours here, fewer than it has in many solids, and so may react far more easily than its film. Its levels include its uptake of water, which is taken to be fast, so they aren't like for like with a nonmetal's. It can take up only the case's own few waters, which it shares with any second metal, so it may still have too few."], "members": [{"member": "Al(OH)₂(H₂O)–OAl(OH)₂(H₂O)", "ωB97M-V": 21.3, "PBE0-D3(BJ)": 19.8, "r²SCAN-D4": 14.0, "LC-ωPBE-D3(BJ)": 26.2, "ωB97M-V in C-PCM": 6.5}, {"member": "Ga(OH)₂(H₂O)–OGa(OH)₂(H₂O)", "ωB97M-V": 17.4, "PBE0-D3(BJ)": 14.8, "r²SCAN-D4": 8.9, "LC-ωPBE-D3(BJ)": 20.6, "ωB97M-V in C-PCM": 4.1}, {"member": "In(OH)₂(H₂O)–OIn(OH)₂(H₂O)", "ωB97M-V": -22.0, "PBE0-D3(BJ)": -10.0, "r²SCAN-D4": -29.9, "LC-ωPBE-D3(BJ)": -13.8, "ωB97M-V in C-PCM": -46.7}], "agreement": {"margin": 4.0, "all methods": {"on_each_member's_sign": {"agree": 3, "disagree": 0}, "on_each_pair's_order": {"agree": 2, "disagree": 0, "too_close_to_tell": 1}}, "PBE0-D3(BJ) against ωB97M-V": {"on_each_member's_sign": {"agree": 3, "disagree": 0}, "on_each_pair's_order": {"agree": 2, "disagree": 0, "too_close_to_tell": 1}, "mean_difference": 2.63, "mean_absolute_difference_as_percent_of_the_mean_size": 26.5, "mean_absolute_difference_in_changes_between_members_as_percent_of_their_mean_size": 33.7}, "r²SCAN-D4 against ωB97M-V": {"on_each_member's_sign": {"agree": 3, "disagree": 0}, "on_each_pair's_order": {"agree": 2, "disagree": 0, "too_close_to_tell": 1}, "mean_difference": -7.9, "mean_absolute_difference_as_percent_of_the_mean_size": 39.0, "mean_absolute_difference_in_changes_between_members_as_percent_of_their_mean_size": 2.8}, "LC-ωPBE-D3(BJ) against ωB97M-V": {"on_each_member's_sign": {"agree": 3, "disagree": 0}, "on_each_pair's_order": {"agree": 2, "disagree": 0, "too_close_to_tell": 1}, "mean_difference": 5.43, "mean_absolute_difference_as_percent_of_the_mean_size": 26.9, "mean_absolute_difference_in_changes_between_members_as_percent_of_their_mean_size": 11.5}, "ωB97M-V in C-PCM against ωB97M-V": {"on_each_member's_sign": {"agree": 3, "disagree": 0}, "on_each_pair's_order": {"agree": 2, "disagree": 0, "too_close_to_tell": 1}, "mean_difference": -17.6, "mean_absolute_difference_as_percent_of_the_mean_size": 87.0, "mean_absolute_difference_in_changes_between_members_as_percent_of_their_mean_size": 26.3}}}, {"quantity": "the free energy of the whole reaction with the neutral reagent, between separate molecules with no explicit water at 25 °C, in kJ/mol", "methods_and_checks": ["Each cluster is a free molecule, whose name gives the bond that breaks after a dash, or as atoms 1 and 2 of its SMILES, and one step's rate isn't a film's etch rate. The functionals' values are def2-TZVPD single points by PySCF 2.15.1, in SMD water unless another continuum is named, on B3LYP-D4's structures, which a learned potential proposed, and with B3LYP-D4's vibrations. Any CCSD(T) is Psi4 1.11's DLPNO, with MP2's correction to the basis limit and ωB97M-V's solvation. The separate reactants are the cluster alone, and the etchant with its waters, each at 1 mol/L but for water, which is pure.", "Against eight measured equilibria, ωB97M-V's net reactions are 28 kJ/mol (109%) too favourable for the four in which HF replaces a borate's OH, and 6 (47%) off on average for the rest."], "members": [{"member": "Al(OH)₂(H₂O)–OAl(OH)₂(H₂O)", "note": "The form of [OH][Al]([OH])(<-[OH2])[O][Al]([OH])([OH])<-[OH2] that is used has OH(Al) and OH(Al)(Al) in place of the named form's O(Al)(Al) and OH₂(Al), since none was found that is clearly lower by ωB97M-V. The form of [NH2][Al]([OH])([OH])<-[OH2] that is used has NH₃(Al) and OH(Al) in place of the named form's NH₂(Al) and OH₂(Al), since none was found that is clearly lower by ωB97M-V.", "ωB97M-V": 10.4, "PBE0-D3(BJ)": 13.9, "r²SCAN-D4": 16.5, "LC-ωPBE-D3(BJ)": 10.1, "CCSD(T)": 8.9, "ωB97M-V in C-PCM": 21.7}, {"member": "Ga(OH)₂(H₂O)–OGa(OH)₂(H₂O)", "note": "The form of [OH][Ga]([OH])(<-[OH2])[O][Ga]([OH])([OH])<-[OH2] that is used has OH(Ga) and OH(Ga)(Ga) in place of the named form's O(Ga)(Ga) and OH₂(Ga), since none was found that is clearly lower by ωB97M-V. The form of [NH2][Ga]([OH])([OH])<-[OH2] that is used has NH₃(Ga) and OH(Ga) in place of the named form's NH₂(Ga) and OH₂(Ga), since none was found that is clearly lower by ωB97M-V.", "ωB97M-V": -2.6, "PBE0-D3(BJ)": -0.2, "r²SCAN-D4": 2.8, "LC-ωPBE-D3(BJ)": -4.3, "CCSD(T)": -7.1, "ωB97M-V in C-PCM": 7.8}, {"member": "In(OH)₂(H₂O)–OIn(OH)₂(H₂O)", "note": "The form of [OH][In]([OH])(<-[OH2])[O][In]([OH])([OH])<-[OH2] that is used has OH(In) and OH(In)(In) in place of the named form's O(In)(In) and OH₂(In), since none was found that is clearly lower by ωB97M-V. The form of [NH2][In]([OH])([OH])<-[OH2] that is used has NH₃(In) and OH(In) in place of the named form's NH₂(In) and OH₂(In), since none was found that is clearly lower by ωB97M-V.", "ωB97M-V": -3.6, "PBE0-D3(BJ)": -2.0, "r²SCAN-D4": 3.2, "LC-ωPBE-D3(BJ)": -6.9, "CCSD(T)": -5.3, "ωB97M-V in C-PCM": 4.2}], "agreement": {"margin": 4.0, "all methods": {"on_each_member's_sign": {"agree": 1, "disagree": 2}, "on_each_pair's_order": {"agree": 2, "disagree": 0, "too_close_to_tell": 1}}, "PBE0-D3(BJ) against ωB97M-V": {"on_each_member's_sign": {"agree": 1, "disagree": 0, "too_close_to_tell": 2}, "on_each_pair's_order": {"agree": 2, "disagree": 0, "too_close_to_tell": 1}, "mean_difference": 2.5, "mean_absolute_difference_as_percent_of_the_mean_size": 45.2, "mean_absolute_difference_in_changes_between_members_as_percent_of_their_mean_size": 13.6}, "r²SCAN-D4 against ωB97M-V": {"on_each_member's_sign": {"agree": 1, "disagree": 0, "too_close_to_tell": 2}, "on_each_pair's_order": {"agree": 2, "disagree": 0, "too_close_to_tell": 1}, "mean_difference": 6.1, "mean_absolute_difference_as_percent_of_the_mean_size": 110.2, "mean_absolute_difference_in_changes_between_members_as_percent_of_their_mean_size": 10.0}, "LC-ωPBE-D3(BJ) against ωB97M-V": {"on_each_member's_sign": {"agree": 1, "disagree": 0, "too_close_to_tell": 2}, "on_each_pair's_order": {"agree": 2, "disagree": 0, "too_close_to_tell": 1}, "mean_difference": -1.77, "mean_absolute_difference_as_percent_of_the_mean_size": 31.9, "mean_absolute_difference_in_changes_between_members_as_percent_of_their_mean_size": 21.4}, "CCSD(T) against ωB97M-V": {"on_each_member's_sign": {"agree": 1, "disagree": 0, "too_close_to_tell": 2}, "on_each_pair's_order": {"agree": 2, "disagree": 0, "too_close_to_tell": 1}, "mean_difference": -2.57, "mean_absolute_difference_as_percent_of_the_mean_size": 46.4, "mean_absolute_difference_in_changes_between_members_as_percent_of_their_mean_size": 21.4}, "ωB97M-V in C-PCM against ωB97M-V": {"on_each_member's_sign": {"agree": 1, "disagree": 0, "too_close_to_tell": 2}, "on_each_pair's_order": {"agree": 2, "disagree": 0, "too_close_to_tell": 1}, "mean_difference": 9.83, "mean_absolute_difference_as_percent_of_the_mean_size": 177.7, "mean_absolute_difference_in_changes_between_members_as_percent_of_their_mean_size": 25.0}}}]}